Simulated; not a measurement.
{"formula": "Mg14FeCrO16", "space_group": "Pmmm", "property": "electric field gradients and quadrupole couplings", "method": {"name": "r²SCAN+U (U = 2.5 eV on Fe and 1 eV on Cr)", "program": "dft", "known_error": "In our tests on 74 crystals, none a known magnet or with a U, 83 quadrupole couplings lay typically 10% from the measured ones, but small ones can be far off, and in four salts with nearly degenerate d orbitals Fe's Mössbauer splittings were mostly 1.6 to 3 times too large."}, "notes": ["The gradients are for atoms at rest. Vzz is the tensor's principal value of largest size. A coupling is the size of eQVzz/h, for the isotope's tabulated quadrupole moment Q (Stone, IAEA, INDC(NDS)-0833, 2021). A site's number counts its element's sites in the structure's order.", "The gradients are those of the magnetic state, whose order, uneven filling of the orbitals or slight distortion can give a site a gradient or an asymmetry that the structure's symmetry forbids. Where it makes a site's atoms differ, the largest is given. An NQR line leaves out the hyperfine field of that order, which would split it.", "The remaining notes are on the crystal's structure and ground state.", "In our tests on oxides, the gap in r²SCAN with a U missed measured ones by 0.5 eV on average, and was about as often too wide as too narrow.", "r²SCAN+U can choose the wrong magnetic order, or give one to a crystal that really has none."], "caution": "Some of these results are doubtful; see the notes after them.", "values": {"sites": {"Mg1": {"Vzz_1e21_V_per_m2": -0.36, "asymmetry": 0.68, "Vzz_axis": "along b (towards a neighbouring O)", "isotope": "25Mg", "quadrupole_coupling_size_MHz": 1.74, "highest_NQR_line_MHz": 0.484}, "Mg2": {"Vzz_1e21_V_per_m2": -1.51, "asymmetry": 0.37, "Vzz_axis": "along c (towards a neighbouring O)", "isotope": "25Mg", "quadrupole_coupling_size_MHz": 7.27, "highest_NQR_line_MHz": 2.13}, "Mg3": {"Vzz_1e21_V_per_m2": 0.72, "asymmetry": 0.22, "Vzz_axis": "along c (towards a neighbouring O)", "isotope": "25Mg", "quadrupole_coupling_size_MHz": 3.47, "highest_NQR_line_MHz": 1.03}, "Mg4": {"Vzz_1e21_V_per_m2": -0.154, "asymmetry": 0.55, "Vzz_axis": "along a (towards a neighbouring O)", "isotope": "25Mg", "quadrupole_coupling_size_MHz": 0.743, "highest_NQR_line_MHz": 0.212}, "Mg5": {"Vzz_1e21_V_per_m2": 0.63, "asymmetry": 0.04, "Vzz_axis": "along c (towards a neighbouring O)", "isotope": "25Mg", "quadrupole_coupling_size_MHz": 3.04, "highest_NQR_line_MHz": 0.912}, "Mg6": {"Vzz_1e21_V_per_m2": 0.53, "asymmetry": 0.68, "Vzz_axis": "along c (towards a neighbouring O)", "isotope": "25Mg", "quadrupole_coupling_size_MHz": 2.54, "highest_NQR_line_MHz": 0.708}, "Mg7": {"Vzz_1e21_V_per_m2": 0.55, "asymmetry": 0.1, "Vzz_axis": "along c (towards a neighbouring O)", "isotope": "25Mg", "quadrupole_coupling_size_MHz": 2.66, "highest_NQR_line_MHz": 0.797}, "Fe": {"Vzz_1e21_V_per_m2": 18.2, "asymmetry": 0.02}, "Cr": {"Vzz_1e21_V_per_m2": -8.25, "asymmetry": 0.71, "isotope": "53Cr", "quadrupole_coupling_size_MHz": 29.9, "highest_NQR_line_MHz": 16.2}, "O1": {"Vzz_1e21_V_per_m2": -0.44, "asymmetry": 0.56, "isotope": "17O", "quadrupole_coupling_size_MHz": 0.271, "highest_NQR_line_MHz": 0.077}, "O2": {"Vzz_1e21_V_per_m2": 2.69, "asymmetry": 0.0, "isotope": "17O", "quadrupole_coupling_size_MHz": 1.67, "highest_NQR_line_MHz": 0.5}, "O3": {"Vzz_1e21_V_per_m2": 0.78, "asymmetry": 0.99, "isotope": "17O", "quadrupole_coupling_size_MHz": 0.483, "highest_NQR_line_MHz": 0.128}, "O4": {"Vzz_1e21_V_per_m2": 2.48, "asymmetry": 0.35, "isotope": "17O", "quadrupole_coupling_size_MHz": 1.53, "highest_NQR_line_MHz": 0.449}, "O5": {"Vzz_1e21_V_per_m2": -0.56, "asymmetry": 0.36, "isotope": "17O", "quadrupole_coupling_size_MHz": 0.349, "highest_NQR_line_MHz": 0.102}, "O6": {"Vzz_1e21_V_per_m2": 2.94, "asymmetry": 0.12, "isotope": "17O", "quadrupole_coupling_size_MHz": 1.82, "highest_NQR_line_MHz": 0.544}, "O7": {"Vzz_1e21_V_per_m2": 1.34, "asymmetry": 0.59, "isotope": "17O", "quadrupole_coupling_size_MHz": 0.828, "highest_NQR_line_MHz": 0.234}, "O8": {"Vzz_1e21_V_per_m2": -0.55, "asymmetry": 0.01, "isotope": "17O", "quadrupole_coupling_size_MHz": 0.34, "highest_NQR_line_MHz": 0.102}, "O9": {"Vzz_1e21_V_per_m2": 0.36, "asymmetry": 0.34, "isotope": "17O", "quadrupole_coupling_size_MHz": 0.222, "highest_NQR_line_MHz": 0.065}}}, "structure": {"cell": {"a": 4.196, "b": 8.417, "c": 8.572}, "sites": [["Mg", "1a", 0, 0, 0], ["Mg", "1e", 0, 0.5, 0], ["Mg", "2o", 0.5, 0.2503, 0], ["Mg", "2p", 0.5, 0.2521, 0.5], ["Mg", "2s", 0.5, 0, 0.2469], ["Mg", "2t", 0.5, 0.5, 0.2457], ["Mg", "4u", 0, 0.2511, 0.2476], ["Fe", "1c", 0, 0, 0.5], ["Cr", "1g", 0, 0.5, 0.5], ["O", "1b", 0.5, 0, 0], ["O", "1d", 0.5, 0, 0.5], ["O", "1f", 0.5, 0.5, 0], ["O", "1h", 0.5, 0.5, 0.5], ["O", "2m", 0, 0.2474, 0], ["O", "2n", 0, 0.2562, 0.5], ["O", "2q", 0, 0, 0.2452], ["O", "2r", 0, 0.5, 0.2346], ["O", "4v", 0.5, 0.2495, 0.2515]], "relaxed_in": "r²SCAN+U (U = 2.5 eV on Fe and 1 eV on Cr)", "starting_structure": "a calculated one from the Materials Project"}, "ground_state": {"method": "r²SCAN+U", "program": "dft", "energy_above_hull_meV_per_atom": 58, "magnetic_order": "antiferromagnetic"}, "notes_on_the_results": {"notes": ["Where the asymmetry is near 1, Vzz's sign and axis say little.", "The remaining notes are on the crystal's structure and ground state.", "The lowest calculated mixture of competing phases rests on the fitted energy of Fe, with which that metal's compounds are usually off by 0.1 eV for each of its atoms, and seldom by over 0.3. Alloys and other metal-rich compounds of Fe are left out in r²SCAN+U, and one of them might lower the mixture.", "The electrons with a U may settle in several states, and this is the lowest that a search found in this cell."]}, "run_times": {"this_property": ["r²SCAN+U single point with electric field gradients (64 atoms, 90 k-points, spin-polarised): 72 s on 16 vCPUs (AMD EPYC)."]}}